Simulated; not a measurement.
{"series": "W adatoms at steps of Rh", "what_changes": "the step", "about": "These values are gathered from the members' own records, and the series may have further members that aren't given here. A pair of members is compared in the methods that have both. The methods disagree on it if two put it in opposite orders, each by more than any stated margin, and it's otherwise too close to tell if one is within that margin. Signs are counted likewise. A percentage is null where the mean size is within the margin. Agreement between methods doesn't show that they're right.", "quantities": [{"quantity": "barrier for hopping along the step's foot, in eV", "methods_and_checks": ["Plane-wave PAW in the DFT code. Sites and paths were searched on a learned potential that was corrected to each member's first method, and were converged in every semilocal one, while any hybrid's values are single points. The steps lie only four to six rows apart, and wider terraces weren't tried. That, the slab's thinness and its k-mesh can each move a small value by a large part of itself. A barrier for hopping is the highest saddle on the lowest route that was found from the adatom's lowest site to a copy of it, less that site's energy. Against 5 measured barriers along steps, r²SCAN+rVV10's median error is 35% (0.27 eV), and against 10 measured Ehrlich–Schwoebel barriers it is 0.15 eV (120% of their mean size), with 0.68 eV the worst. PBEsol's are 39% and 136%, and RPBE's 30% and 98%. Always guessing the median measured value would err by 18% and 0.05 eV (44%), so both miss our marks. It was noticed afterwards that one measured descent probably counts from a trap at the step's brink. Counted so, r²SCAN+rVV10's median error falls to 0.10 eV (85%), which still misses. Real steps have kinks, at which descent can be easier."], "members": [{"member": "a B step (with a triangular microfacet) of Rh(111)", "note": "Its own record lists a doubt, and the adatom is only metastable on the surface.", "PBEsol": 0.655, "r²SCAN+rVV10": 0.546, "RPBE": 0.431}, {"member": "a close-packed step of Rh(100)", "note": "Its own record lists a doubt, and the adatom is only metastable on the surface.", "PBEsol": 1.061, "r²SCAN+rVV10": 1.06, "RPBE": 0.974}, {"member": "an A step (with a square microfacet) of Rh(111)", "note": "Its own record lists a doubt, and the adatom is only metastable on the surface.", "PBEsol": 0.915, "r²SCAN+rVV10": 0.899, "RPBE": 0.857}], "agreement": {"margin": 0.02, "all methods": {"on_each_member's_sign": {"agree": 3, "disagree": 0}, "on_each_pair's_order": {"agree": 3, "disagree": 0}}, "r²SCAN+rVV10 against PBEsol": {"on_each_member's_sign": {"agree": 3, "disagree": 0}, "on_each_pair's_order": {"agree": 3, "disagree": 0}, "mean_difference": -0.042, "mean_absolute_difference_as_percent_of_the_mean_size": 4.8, "mean_absolute_difference_in_changes_between_members_as_percent_of_their_mean_size": 26.6}, "RPBE against PBEsol": {"on_each_member's_sign": {"agree": 3, "disagree": 0}, "on_each_pair's_order": {"agree": 3, "disagree": 0}, "mean_difference": -0.123, "mean_absolute_difference_as_percent_of_the_mean_size": 14.0, "mean_absolute_difference_in_changes_between_members_as_percent_of_their_mean_size": 40.9}}}, {"quantity": "Ehrlich–Schwoebel barrier, by a hop, in eV", "methods_and_checks": ["Plane-wave PAW in the DFT code. Sites and paths were searched on a learned potential that was corrected to each member's first method, and were converged in every semilocal one, while any hybrid's values are single points. The steps lie only four to six rows apart, and wider terraces weren't tried. That, the slab's thinness and its k-mesh can each move a small value by a large part of itself. An Ehrlich–Schwoebel barrier is the descent's saddle less that of the terrace's hop. Against 5 measured barriers along steps, r²SCAN+rVV10's median error is 35% (0.27 eV), and against 10 measured Ehrlich–Schwoebel barriers it is 0.15 eV (120% of their mean size), with 0.68 eV the worst. PBEsol's are 39% and 136%, and RPBE's 30% and 98%. Always guessing the median measured value would err by 18% and 0.05 eV (44%), so both miss our marks. It was noticed afterwards that one measured descent probably counts from a trap at the step's brink. Counted so, r²SCAN+rVV10's median error falls to 0.10 eV (85%), which still misses. Real steps have kinks, at which descent can be easier."], "members": [{"member": "a B step (with a triangular microfacet) of Rh(111)", "note": "Its own record lists a doubt, and the adatom is only metastable on the surface.", "PBEsol": 0.991, "r²SCAN+rVV10": 0.938, "RPBE": 0.89}, {"member": "a close-packed step of Rh(100)", "note": "Its own record lists a doubt, and the adatom is only metastable on the surface.", "PBEsol": 0.92, "r²SCAN+rVV10": 0.851, "RPBE": 0.735}, {"member": "an A step (with a square microfacet) of Rh(111)", "note": "Its own record lists a doubt, and the adatom is only metastable on the surface.", "PBEsol": 1.13, "r²SCAN+rVV10": 1.039, "RPBE": 0.991}], "agreement": {"margin": 0.02, "all methods": {"on_each_member's_sign": {"agree": 3, "disagree": 0}, "on_each_pair's_order": {"agree": 3, "disagree": 0}}, "r²SCAN+rVV10 against PBEsol": {"on_each_member's_sign": {"agree": 3, "disagree": 0}, "on_each_pair's_order": {"agree": 3, "disagree": 0}, "mean_difference": -0.071, "mean_absolute_difference_as_percent_of_the_mean_size": 7.0, "mean_absolute_difference_in_changes_between_members_as_percent_of_their_mean_size": 18.1}, "RPBE against PBEsol": {"on_each_member's_sign": {"agree": 3, "disagree": 0}, "on_each_pair's_order": {"agree": 3, "disagree": 0}, "mean_difference": -0.142, "mean_absolute_difference_as_percent_of_the_mean_size": 14.0, "mean_absolute_difference_in_changes_between_members_as_percent_of_their_mean_size": 40.0}}}, {"quantity": "Ehrlich–Schwoebel barrier, by exchange, in eV", "methods_and_checks": ["Plane-wave PAW in the DFT code. Sites and paths were searched on a learned potential that was corrected to each member's first method, and were converged in every semilocal one, while any hybrid's values are single points. The steps lie only four to six rows apart, and wider terraces weren't tried. That, the slab's thinness and its k-mesh can each move a small value by a large part of itself. An Ehrlich–Schwoebel barrier is the descent's saddle less that of the terrace's hop. Against 5 measured barriers along steps, r²SCAN+rVV10's median error is 35% (0.27 eV), and against 10 measured Ehrlich–Schwoebel barriers it is 0.15 eV (120% of their mean size), with 0.68 eV the worst. PBEsol's are 39% and 136%, and RPBE's 30% and 98%. Always guessing the median measured value would err by 18% and 0.05 eV (44%), so both miss our marks. It was noticed afterwards that one measured descent probably counts from a trap at the step's brink. Counted so, r²SCAN+rVV10's median error falls to 0.10 eV (85%), which still misses. Real steps have kinks, at which descent can be easier."], "members": [{"member": "a B step (with a triangular microfacet) of Rh(111)", "note": "Its own record lists a doubt, and the adatom is only metastable on the surface.", "PBEsol": 0.102, "r²SCAN+rVV10": 0.081, "RPBE": 0.061}, {"member": "a close-packed step of Rh(100)", "note": "Its own record lists a doubt, and the adatom is only metastable on the surface.", "PBEsol": -0.825, "r²SCAN+rVV10": -0.927, "RPBE": -0.915}, {"member": "an A step (with a square microfacet) of Rh(111)", "note": "Its own record lists a doubt, and the adatom is only metastable on the surface.", "PBEsol": -0.091, "r²SCAN+rVV10": -0.082, "RPBE": -0.098}], "agreement": {"margin": 0.02, "all methods": {"on_each_member's_sign": {"agree": 3, "disagree": 0}, "on_each_pair's_order": {"agree": 3, "disagree": 0}}, "r²SCAN+rVV10 against PBEsol": {"on_each_member's_sign": {"agree": 3, "disagree": 0}, "on_each_pair's_order": {"agree": 3, "disagree": 0}, "mean_difference": -0.038, "mean_absolute_difference_as_percent_of_the_mean_size": 13.0, "mean_absolute_difference_in_changes_between_members_as_percent_of_their_mean_size": 12.0}, "RPBE against PBEsol": {"on_each_member's_sign": {"agree": 3, "disagree": 0}, "on_each_pair's_order": {"agree": 3, "disagree": 0}, "mean_difference": -0.046, "mean_absolute_difference_as_percent_of_the_mean_size": 13.6, "mean_absolute_difference_in_changes_between_members_as_percent_of_their_mean_size": 9.0}}}, {"quantity": "energy at the step's foot, from the terrace, in eV", "methods_and_checks": ["Plane-wave PAW in the DFT code. Sites and paths were searched on a learned potential that was corrected to each member's first method, and were converged in every semilocal one, while any hybrid's values are single points. The steps lie only four to six rows apart, and wider terraces weren't tried. That, the slab's thinness and its k-mesh can each move a small value by a large part of itself. It is negative where the step's foot binds the adatom more strongly than the terrace does. It wasn't checked against measurements."], "members": [{"member": "a B step (with a triangular microfacet) of Rh(111)", "note": "Its own record lists a doubt, and the adatom is only metastable on the surface.", "PBEsol": -1.137, "r²SCAN+rVV10": -1.132, "RPBE": -0.928}, {"member": "a close-packed step of Rh(100)", "note": "Its own record lists a doubt, and the adatom is only metastable on the surface.", "PBEsol": -0.444, "r²SCAN+rVV10": -0.413, "RPBE": -0.338}, {"member": "an A step (with a square microfacet) of Rh(111)", "note": "Its own record lists a doubt, and the adatom is only metastable on the surface.", "PBEsol": -1.377, "r²SCAN+rVV10": -1.374, "RPBE": -1.163}], "agreement": {"margin": 0.02, "all methods": {"on_each_member's_sign": {"agree": 3, "disagree": 0}, "on_each_pair's_order": {"agree": 3, "disagree": 0}}, "r²SCAN+rVV10 against PBEsol": {"on_each_member's_sign": {"agree": 3, "disagree": 0}, "on_each_pair's_order": {"agree": 3, "disagree": 0}, "mean_difference": 0.013, "mean_absolute_difference_as_percent_of_the_mean_size": 1.3, "mean_absolute_difference_in_changes_between_members_as_percent_of_their_mean_size": 3.0}, "RPBE against PBEsol": {"on_each_member's_sign": {"agree": 3, "disagree": 0}, "on_each_pair's_order": {"agree": 3, "disagree": 0}, "mean_difference": 0.176, "mean_absolute_difference_as_percent_of_the_mean_size": 17.9, "mean_absolute_difference_in_changes_between_members_as_percent_of_their_mean_size": 11.6}}}, {"quantity": "adsorption energy at the step's foot, in eV", "methods_and_checks": ["Plane-wave PAW in the DFT code. Sites and paths were searched on a learned potential that was corrected to each member's first method, and were converged in every semilocal one, while any hybrid's values are single points. The steps lie only four to six rows apart, and wider terraces weren't tried. That, the slab's thinness and its k-mesh can each move a small value by a large part of itself. An adsorption energy is from the clean slab and the free atom, and is negative where the atom binds. Against 26 measured adsorption energies of metal atoms, nearly all on metals, r²SCAN+rVV10's median error is 26% (0.53 eV; always guessing the measured median gives 15%), and it binds too strongly in 21. That misses our mark of 10%."], "members": [{"member": "a B step (with a triangular microfacet) of Rh(111)", "note": "Its own record lists a doubt, and the adatom is only metastable on the surface.", "PBEsol": -8.397, "r²SCAN+rVV10": -7.555, "RPBE": -6.84}, {"member": "a close-packed step of Rh(100)", "note": "Its own record lists a doubt, and the adatom is only metastable on the surface.", "PBEsol": -8.79, "r²SCAN+rVV10": -7.951, "RPBE": -7.237}, {"member": "an A step (with a square microfacet) of Rh(111)", "note": "Its own record lists a doubt, and the adatom is only metastable on the surface.", "PBEsol": -8.717, "r²SCAN+rVV10": -7.85, "RPBE": -7.146}], "agreement": {"margin": 0.02, "all methods": {"on_each_member's_sign": {"agree": 3, "disagree": 0}, "on_each_pair's_order": {"agree": 3, "disagree": 0}}, "r²SCAN+rVV10 against PBEsol": {"on_each_member's_sign": {"agree": 3, "disagree": 0}, "on_each_pair's_order": {"agree": 3, "disagree": 0}, "mean_difference": 0.849, "mean_absolute_difference_as_percent_of_the_mean_size": 9.8, "mean_absolute_difference_in_changes_between_members_as_percent_of_their_mean_size": 7.1}, "RPBE against PBEsol": {"on_each_member's_sign": {"agree": 3, "disagree": 0}, "on_each_pair's_order": {"agree": 3, "disagree": 0}, "mean_difference": 1.56, "mean_absolute_difference_as_percent_of_the_mean_size": 18.1, "mean_absolute_difference_in_changes_between_members_as_percent_of_their_mean_size": 4.6}}}]}